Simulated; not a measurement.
{"formula": "CsIn2Bi2", "space_group": "I4/mmm", "property": "Bader charges", "method": {"name": "r²SCAN+rVV10, with Bader's analysis of the density", "program": "our DFT code", "known_error": "In our tests on over 100 crystals, our DFT code's and VASP's mean charges of an element differed by 0.01 e in the median, and by about 0.3 e at most, in perchlorates, where our DFT code's match a calculation with all the electrons."}, "notes": ["A Bader charge is not an oxidation state: in a salt it's usually smaller, and in an alloy it also counts how the atoms share the space.", "Our own script averages the atoms' charges, and gives any maximum of the density on a bond between two like atoms of a non-metal or metalloid to those atoms.", "Electrons between the atoms, as in an electride, count as an atom's unless the density has a maximum there.", "The values leave out spin–orbit coupling."], "structure": {"cell": {"a": 5.036, "c": 14.981}, "sites": [["Cs", "2a", 0, 0, 0], ["In", "4d", 0, 0.5, 0.25], ["Bi", "4e", 0, 0, 0.3657]], "relaxed_in": "r²SCAN+rVV10", "starting_structure": "a calculated one from the Alexandria database"}, "values": {"mean_charges_e": {"Cs": 0.74, "In": 0.24, "Bi": -0.61}, "mean_basin_volumes_Å3": {"Cs": 41.5, "In": 29.3, "Bi": 44.9}}, "ground_state": {"method": "r²SCAN+rVV10", "program": "our DFT code", "energy_above_hull_meV_per_atom": 0, "magnetic_order": "none"}, "run_times": {"this_property": ["Our DFT code, r²SCAN+rVV10 single point with Bader charges (5 atoms, 512 k-points): 32 s on 4 vCPUs (Intel Xeon)."]}}